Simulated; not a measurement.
{"formula": "NbRhIr4", "space_group": "Cmmm", "property": "Mössbauer parameters", "of": {"nucleus": "193Ir"}, "method": {"name": "r²SCAN", "program": "dft", "known_error": "These runs use's own PAW data, which differ from the ground state's."}, "notes": ["Spin–orbit coupling is left out, which can move the gradients at and beside Ir. In our tests it moved some heavy elements' by next to nothing, and Bi's in Bi₂Se₃ by over half."], "caution": "Some of these results are doubtful; see the notes after them.", "values": {"sites": {"Ir1": {"isomer_shift_mm_per_s": 0.48, "quadrupole_splitting_mm_per_s": 0.51, "Vzz_1e21_V_per_m2": 3.22, "asymmetry": 0.43, "Vzz_axis": "along b"}, "Ir2": {"isomer_shift_mm_per_s": 0.39, "quadrupole_splitting_mm_per_s": 0.37, "Vzz_1e21_V_per_m2": 2.38, "asymmetry": 0.1, "Vzz_axis": "along b"}}, "mean_isomer_shift_mm_per_s": 0.44}, "structure": {"cell": {"a": 3.87, "b": 11.649, "c": 3.881}, "sites": [["Nb", "2a", 0, 0, 0], ["Rh", "2c", 0.5, 0, 0.5], ["Ir", "4i", 0, 0.3377, 0], ["Ir", "4j", 0, 0.17, 0.5]], "relaxed_in": "r²SCAN", "starting_structure": "a calculated one from the Alexandria database"}, "ground_state": {"method": "r²SCAN", "program": "dft", "energy_above_hull_meV_per_atom": 64, "magnetic_order": "none"}, "notes_on_the_results": {"notes": ["The parameters are for atoms at rest. Velocities are for the γ ray of 73 keV. The splitting has the sign of eQVzz, for the ground level's tabulated quadrupole moment Q of +751 mb (Stone, IAEA, INDC(NDS)-0833, 2021). A site's number counts its element's sites in the structure's order.", "At Ir2, a coarser mesh of k-points changes the quadrupole splitting by 0.02 mm/s.", "By Löwdin's projections in the DFT code, Ir1's d orbitals hold 7.89 electrons, and dxy + dx²−y² − (dxz + dyz)/2 − dz² is −0.03, with z along the axis of Vzz; Ir2's d orbitals hold 7.88 electrons, and dxy + dx²−y² − (dxz + dyz)/2 − dz² is −0.02, with z along the axis of Vzz. These counts move charge from anions to cations, so they compare only between sites with like neighbours, and to about 0.03 electron. A positive imbalance makes Vzz more positive, but uneven p orbitals, which aren't counted, often outweigh it.", "The isomer shift is against Ir metal, from the density at the nucleus by a straight line that is fitted to the measured shifts of 7 sites. So few sites make the known error itself unsure, and five of them are complex ions, which we calculated in salts of our own choice."]}, "run_times": {"this_property": ["r²SCAN single point with electric field gradients (6 atoms, 4,500 k-points): 2.3 min on 4 vCPUs (Intel Xeon).", "r²SCAN single point with electric field gradients on a coarser k-mesh as a check (6 atoms, 2,112 k-points): 48 s on 4 vCPUs (Intel Xeon).", "r²SCAN single point (6 atoms, 972 k-points): 33 s on 4 vCPUs (Intel Xeon).", "Together these used 14 vCPU-minutes."]}}